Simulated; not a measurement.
{"formula": "CsInI4", "space_group": "P2_1/c", "property": "Bader charges", "method": {"name": "r²SCAN+rVV10, with Bader's analysis of the density", "program": "our DFT code", "known_error": "In our tests on over 100 crystals, our DFT code's and VASP's mean charges of an element differed by 0.01 e in the median, and by about 0.3 e at most, in perchlorates, where our DFT code's match a calculation with all the electrons."}, "notes": ["A Bader charge is not an oxidation state: in a salt it's usually smaller, and in an alloy it also counts how the atoms share the space.", "Our own script averages the atoms' charges, and gives any maximum of the density on a bond between two like atoms of a non-metal or metalloid to those atoms.", "The values leave out spin–orbit coupling.", "The remaining notes are on the crystal's structure and ground state.", "The gap of a halide in r²SCAN+rVV10 is typically 25 to 35% too narrow, by our tests.", "With spin–orbit coupling a gap in r²SCAN+rVV10 is usually too narrow, so it needn't be nearer the real one than the gap without."], "caution": "The crystal's structure or ground state is in some doubt; see the notes after the results.", "structure": {"cell": {"a": 7.273, "b": 18.591, "c": 8.446, "beta": 105.59}, "sites": [["Cs", "4e", 0.1861, 0.132, 0.2914], ["In", "4e", 0.188, 0.6273, 0.7957], ["I", "4e", 0.1971, 0.1555, 0.7935], ["I", "4e", 0.276, 0.5482, 0.0803], ["I", "4e", 0.2752, 0.5466, 0.5569], ["I", "4e", 0.3594, 0.7418, 0.3563]], "relaxed_in": "r²SCAN+rVV10", "starting_structure": "a measured one from the Crystallography Open Database"}, "values": {"mean_charges_e": {"Cs": 0.85, "In": 1.13, "I": -0.5}, "mean_basin_volumes_Å3": {"Cs": 42.8, "In": 21.6, "I": 52.0}}, "ground_state": {"method": "r²SCAN+rVV10", "program": "our DFT code", "energy_above_hull_meV_per_atom": 0, "magnetic_order": "none"}, "notes_on_the_results": {"notes": ["The remaining notes are on the crystal's structure and ground state.", "The ground state's band edges weren't searched for again with spin–orbit coupling, so its gap with that may be too wide."]}, "run_times": {"this_property": ["Our DFT code, r²SCAN+rVV10 single point with Bader charges (24 atoms, 40 k-points): 45 s on 16 vCPUs (AMD EPYC)."]}}